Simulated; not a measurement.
{"formula": "ZrIrIn5", "space_group": "P4/mmm", "property": "optical response and colour of a metal", "method": {"name": "r²SCAN", "program": "dft", "known_error": "In our tests on 21 metals, its reflectance near 633 nm missed the measured one by 4 percentage points in the median, but by 19 to 28 in copper, TiN and AuAl₂, and in an earlier test by 38 in VN."}, "notes": ["The spectrum is that of independent particles, without local fields or spin–orbit coupling. The free electrons' damping isn't calculated, but taken as 0.1 eV. The transitions between bands are smeared by 0.1 eV, and their lifetimes, which would smooth peaks and dips, are left out.", "A reflectance is a flat surface's at normal incidence, and the colour is that of its mirror reflection in daylight. They and ε are means over polarisations. The film is free-standing and has that mean ε, and the sunlight is AM1.5G. The sphere is far smaller than the wavelength, and a value for a range is a mean over photon energy. The dip is the lowest clear local minimum from 390 to 750 nm, and its place is only rough.", "The lowest plasmon is taken as the first energy at which ε₁ rises through zero with an ε₂ under 2, or under 5 if that zero is sharp. The strongest peak of energy loss can lie far higher. Over 8 eV ε₁ often grazes zero, so the plasmon can be many eV wide, and another zero could have counted. Its energy hasn't been tested against measurement."], "structure": {"cell": {"a": 4.573, "c": 7.307}, "sites": [["Zr", "1a", 0, 0, 0], ["Ir", "1b", 0, 0, 0.5], ["In", "1c", 0.5, 0.5, 0], ["In", "4i", 0, 0.5, 0.2947]], "relaxed_in": "r²SCAN", "starting_structure": "a calculated one from the Alexandria database"}, "values": {"unscreened_plasma_energy_of_free_electrons_eV": 5.04, "least_unscreened_plasma_energy_over_polarisations_eV": 3.79, "polarisation_of_plasmon_and_onset": "across c", "lowest_plasmon_eV": 12.81, "interband_onset_eV": null, "reflectance_percent": {"450 nm": 48, "550 nm": 51, "633 nm": 52, "650 nm": 51}, "permittivity_at_633_nm": {"ε1": 3.0, "ε2": 21}, "dip_in_reflectance": {"wavelength_nm": 480, "reflectance_percent": 47}, "interband_ε2": {"0.5 eV": 28, "0.75 eV": 23, "1 eV": 28, "1.25 eV": 24, "1.5 eV": 19, "2 eV": 21, "3 eV": 17, "5 eV": 9.8}, "colour_CIELAB": {"L*": 77, "a*": 1, "b*": 3, "C*": 3}, "sunlight_absorbed_by_an_opaque_piece_percent": 43, "daylight_through_a_10_nm_film_percent": 23, "width_of_hyperbolic_range_eV": 0.0, "absorption_of_a_small_sphere_in_water_um2_per_um3": {"400 to 700 nm": 14, "700 to 1350 nm": 6.2}, "mean_interband_ε2_from_800_to_2500_nm": 24}, "ground_state": {"method": "r²SCAN", "program": "dft", "energy_above_hull_meV_per_atom": 34, "magnetic_order": "none"}, "notes_on_the_results": {"notes": ["The free electrons' plasma energy is 5.04 eV (5.6 across c and 3.8 along c). The plasmon is given for light polarised across c, where the crystal conducts best. That polarisation's ε₁ first rises through zero at 1.82 eV, but with an ε₂ of 15 that is too damped to count as a plasmon. The lowest zero that is sharp, or has little loss, is the plasmon at 12.81 eV.", "For light polarised across c, the ε₂ of the transitions between bands is already over 1 at 0.3 eV, the lowest energy that is looked at, so no onset is given. A clear window, in which it stays under 1 just above the plasmon, is looked for only where the plasmon lies under 5 eV.", "At 633 nm, depending on the polarisation, it reflects 49% across c and 57% along c, a contrast of 8 points.", "The absorption of a small sphere of it in water has no strong, clear peak between 0.5 and 5 eV, but rises to 55 μm² per μm³ by 5 eV. The sphere's plasmon needs ε₁ near −3.5 and a small ε₂.", "From 2.24 eV to 3.48 eV, ε₁ is negative for one polarisation and positive for another, and that is the widest of several such stretches. But to count as hyperbolic it has to be larger in size than ε₂ in both, and no such range is 0.05 eV wide. Within that stretch it comes nearest at 2.80 eV, where ε is 6.5 + 14i across c and −7.3 + 18i along c."]}, "run_times": {"this_property": ["r²SCAN single point with independent-particle optics (7 atoms, 384 k-points, 192-point k-mesh for the optics, 102 bands, k·p interpolation between the k-points): 57 s on 4 vCPUs (AMD EPYC)."]}}